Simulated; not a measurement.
{"formula": "Ba6Fe25S27", "space_group": "P-4m2", "property": "vacancy", "of": {"defect": "Ba vacancy", "site": ["Ba", "2e", 0, 0, 0.2006], "charge": 0}, "method": {"name": "r²SCAN supercell, relaxed in a fixed cell", "program": "dft", "known_error": "In 25 pure metals the vacancy's energy was 0.3 eV from the measured one on average and up to 1.1 eV off, and five vacancies other than O's in compounds with a gap were 0.2 to 1.1 eV too low; no alloy or metallic compound was checked, and of magnetic compounds only two oxides, whose O vacancies were 0.3 and 0.9 eV too high."}, "notes": ["It is in a ferrimagnetic supercell of 116 atoms that repeats every 14.6 Å.", "In the compound the chemical potential of Ba is at most its element's, and wherever it is lower, the vacancy costs less by as much.", "Only the neutral defect was calculated, though in a crystal with a gap a charged one may cost less.", "An element's sites are numbered in the order in which the structure lists them.", "The remaining notes are on the crystal's structure and ground state.", "r²SCAN's large moments can open a gap in a chalcogenide or pnictide of Fe, Co or Ni that is really a metal, as FeSe is, though a real gap may also be over twice as wide.", "r²SCAN can choose the wrong magnetic order, or give one to a crystal that really has none.", "r²SCAN puts the magnetic metals Cr, Fe and Co too low in energy beside many of their compounds, so this crystal's energy above the hull may be too high."], "caution": "The crystal's structure or ground state is in some doubt; see the notes after the results.", "structure": {"cell": {"a": 10.348, "c": 10.442}, "sites": [["Ba", "2e", 0, 0, 0.2006], ["Ba", "4j", 0.3038, 0, 0.4999], ["Fe", "1b", 0.5, 0.5, 0], ["Fe", "8l", 0.1279, 0.371, 0.1327], ["Fe", "8l", 0.1275, 0.3735, 0.8701], ["Fe", "8l", 0.3756, 0.3758, 0.6243], ["S", "1d", 0, 0, 0.5], ["S", "2f", 0.5, 0.5, 0.2294], ["S", "2g", 0, 0.5, 0.2655], ["S", "2g", 0, 0.5, 0.735], ["S", "4j", 0.2447, 0, 0.9993], ["S", "4k", 0.2322, 0.5, 0.5001], ["S", "4k", 0.2558, 0.5, 0.0017], ["S", "8l", 0.2283, 0.229, 0.7288]], "relaxed_in": "r²SCAN", "starting_structure": "a measured one from the Crystallography Open Database"}, "values": {"formation_energy_with_its_atom_put_in_its_element_eV": 3.47, "the_same_with_no_atom_moved_eV": 3.87, "element_as": "bcc Ba (space group Im-3m)", "change_of_net_moment_muB": -2.0}, "ground_state": {"method": "r²SCAN", "program": "dft", "energy_above_hull_meV_per_atom": 34, "magnetic_order": "ferrimagnetic"}, "notes_on_the_results": {"notes": ["Of the sites that DFT relaxed, the cheapest is Ba1.", "Relaxing moves the nearest atoms: 9 S by 0.02 to 0.13 Å outwards.", "The crystal's gap in r²SCAN is 0.18 eV, and the vacancy leaves 2.0 electrons in it, about 0.1 eV above the valence band, and 1.1 empty states in it, about 0.1 eV above the valence band.", "A learned potential (PET-OMat) gave DFT its first guesses, and found no other low minimum by pushing the atoms around this vacancy. Eight further starting structures for DFT had a new bond between two of the vacancy's anions. Those gave no clearly lower form. Also relaxed: Ba1 from a starting structure with bonded anions, 0.04 eV higher (its largest move is Ba's 0.18 Å and its highest filled level lies about 0.1 eV above the valence band); Ba2, 0.42 eV higher (its largest move is Ba's 0.18 Å).", "The remaining notes are on the crystal's structure and ground state.", "Its volume ends 5% larger than in the measured structure from which it began, which is beyond the usual error.", "The crystal's structure is within 0.1 Å of space group P4/mmm.", "The crystal's relaxation began in space group Pm-3m with 58 atoms in the primitive cell, and didn't keep that symmetry."]}, "run_times": {"this_property": ["The learned potential PET-OMat, relaxations of a supercell with a vacancy (115 atoms, 2 defect positions): 5.1 min on 16 vCPUs (AMD EPYC).", "r²SCAN relaxation in a fixed cell, 11 runs (2×2×2 k-mesh, spin-polarised): from 2.3 min (116 atoms, 6 steps) to 13 min (115 atoms, 15 steps) on 16 vCPUs (AMD EPYC), summing to 76 min.", "r²SCAN single point, 16 runs (spin-polarised): from 39 s (58 atoms, 16 k-points) to 8.2 min (115 atoms, 3×3×3 k-mesh) on 16 vCPUs (AMD EPYC), summing to 43 min.", "Together these used 33 vCPU-hours.", "Its runs, timed or not, include those on the perfect crystal, but not any shared ones behind its element's energy."]}}